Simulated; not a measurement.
{"formula": "SrCoCmO4", "space_group": "I4mm", "property": "refractive index and optical absorption", "method": {"name": "r²SCAN+U by independent particles, moved to HSE06's gap, without excitons, local fields, phonons or spin–orbit coupling", "program": "dft", "known_error": "In our test on pyrite, in which so large a shift was set by d levels, this method put the edge of absorption over 1 eV too high."}, "notes": ["Spin–orbit coupling, which is left out, narrows the band gap by an estimated 0.37 eV, and may move the onsets by as much. A solar cell's efficiency could be far from this one.", "The onsets share the error of HSE06's gap. We have no test on such magnets, and in our tests on four magnetic dioxides of actinides HSE06 missed the measured gap by 0.3 eV on average.", "The remaining notes are on the crystal's structure and ground state.", "Nearly all the compounds of Cm from which the hull is built are copies of like elements' compounds, so a missing competing phase is likelier than usual.", "In our tests on oxides, the gap in r²SCAN with a U missed measured ones by 0.5 eV on average, and was about as often too wide as too narrow.", "With spin–orbit coupling a gap in r²SCAN+U is usually too narrow, so it needn't be nearer the real one than the gap without.", "r²SCAN+U can choose the wrong magnetic order, or give one to a crystal that really has none."], "caution": "Some of these results are doubtful; see the notes after them.", "structure": {"cell": {"a": 3.769, "c": 12.173}, "sites": [["Sr", "2a", 0, 0, 0], ["Co", "2a", 0, 0, 0.3614], ["Cm", "2a", 0, 0, 0.7194], ["O", "2a", 0, 0, 0.1983], ["O", "2a", 0, 0, 0.5262], ["O", "4b", 0, 0.5, 0.3493]], "relaxed_in": "r²SCAN+U (U = 2.3 eV on Co)", "starting_structure": "a guess, made by putting other elements into another crystal's structure, with its cell estimated from like compounds, by learned potentials and a fit to DFT's volumes"}, "values": {"refractive_index_at_long_wavelengths": 2.26, "electronic_permittivity": 5.11, "refractive_index_at_589_nm": 2.37, "refractive_index_at_589_nm_by_polarisation": {"across c": 2.36, "along c": 2.38}, "birefringence_at_long_wavelengths": 0.04, "birefringence_at_589_nm": 0.021, "abbe_number": null, "onset_of_direct_absorption_at_1_per_μm_eV": 3.02, "onset_above_band_gap_eV": 0.32, "onset_of_direct_absorption_at_10_per_μm_eV": 3.41, "direct_absorption_at_589_nm_per_μm": 0, "efficiency_of_an_ideal_solar_cell_0.5_μm_thick_by_direct_absorption_percent": 5.6}, "ground_state": {"method": "r²SCAN+U", "program": "dft", "energy_above_hull_meV_per_atom": 0, "magnetic_order": "antiferromagnetic"}, "notes_on_the_results": {"notes": ["The shift to HSE06's gap, of 1.19 eV, is probably set by d or f levels. It would then be false for the other transitions, and this spectrum far from the real one.", "Every transition is moved up by 1.19 eV, which makes the least direct gap 2.70 eV, as in HSE06. That is also its band gap, to within 0.02 eV.", "The transition across r²SCAN+U's least direct gap is weak: its Kane energy 2|p|²/m is 0.03 eV, as a mean over polarisations (0.05 across c and 0.00 along c). No transition at that point up to 3.0 eV higher has a mean Kane energy of 1 eV.", "Direct absorption that is under 1 per μm, but can still matter in a thick piece, begins at the least direct gap of 2.70 eV.", "Some polarisation reaches 1 per μm at 2.80 eV, and at 3.38 eV all of them do, a spread of 0.57 eV. By axis, it is first reached at 2.84 eV across c and 3.37 eV along c.", "Up to 10 eV, the mean ε₂, smoothed by 0.1 eV, has peaks of 4.0 at 4.1 eV, 4.7 at 6.9 eV and 6.0 at 7.8 eV.", "The mean index rises by 0.1033 from 656 to 486 nm, for an Abbe number of 13.3, which doesn't count, since the crystal absorbs at or near those wavelengths.", "Sunlight (AM1.5G) offers 4.1 mA/cm² above the band gap of 2.69 eV, of which a film 500 nm thick on a mirror, with no reflection at its front, absorbs 2.5. With only the radiative loss of a perfect absorber with that gap, a film's efficiency would be 5.6%.", "In a magnet one shift for all transitions is crude, and those within an ion's own shell, which colour many such crystals, are missing. Its magnetic order, with its orbitals, has less symmetry than the given structure, and so adds to any difference between polarisations. Domains, or warmth, would average that part out. If p, d or f levels of Cm form a band edge, spin–orbit coupling mixes them, which can brighten a weak or forbidden transition, though not one that parity forbids, and can shrink the spread between polarisations. r²SCAN+U misplaces the f levels of Cm, so the transitions from or to them are unreliable.", "The order of its spins splits polarisations that the given structure makes alike, so the spread of the onsets is unsure, and the birefringence may owe something to that order.", "If this gap lies between the filled and the empty d levels of Co, HSE06 may overstate it, since in pyrite it sets such levels over 1 eV farther apart than GW does (Zhang and Jiang, 2021, Front. Chem. 9, 747972). The onsets would then be too high, and the index too low.", "The remaining notes are on the crystal's structure and ground state.", "One compound that might be among its lowest competing phases, Co₃Cm₄O₁₀ (structure by analogy, space group P2_1/c, with 68 atoms in its primitive cell), went uncalculated, so the energy above the hull may be too low."]}, "run_times": {"this_property": ["HSE06 single point with band energies (14 atoms, 36 k-points, bands at 4 k-points, spin-polarised): 5.0 min on 16 vCPUs (Intel Xeon).", "r²SCAN+U single point with independent-particle optics, 2 runs (14 atoms, 216 k-points, spin-polarised): 78 s (1 k-point for the optics, 64 empty bands) and 15 min (84 empty bands, k·p interpolation between the k-points) on 16 vCPUs (Intel Xeon).", "Together these used 5.8 vCPU-hours."]}}